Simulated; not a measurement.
{"formula": "I", "space_group": "Cmce", "property": "sound speeds, the Debye temperature, and rough estimates of the thermal conductivity", "method": {"name": "Christoffel's equation for sound, starting from the crystal as relaxed in AM05", "program": "VASP 6.6.1", "in_general": "The elastic constants, from strained cells in the ground state's own method, give the speeds and the Debye temperature. Cahill's model gives the conductivity of a glass, and Slack's formula a rough one for the crystal, with no scattering calculated and the anharmonicity guessed from Poisson's ratio. In our test on 51 measured crystals, with r²SCAN's elastic constants, Slack's was typically off by a factor of 2.6, either way. The ground state's own program gives the stresses. Our own scripts fit the elastic constants to them, and apply the published formulas."}, "caution": "Some of these results are doubtful; see the notes after them.", "values": {"longitudinal_sound_speed_of_a_polycrystal_in_km/s": null, "shear_sound_speed_of_a_polycrystal_in_km/s": null, "Debye_mean_of_the_sound_speeds_in_km/s": null, "highest_sound_speed_in_any_direction_in_km/s": null, "lowest_sound_speed_in_any_direction_in_km/s": null, "acoustic_impedance_of_a_polycrystal_in_MRayl": null, "Debye_temperature_from_the_elastic_constants_in_K": null, "least_lattice_thermal_conductivity_at_300_K_by_Cahill's_model_in_W/(m_K)": null, "lattice_thermal_conductivity_at_300_K_by_Slack's_formula_in_W/(m_K)": null}, "structure": {"cell": {"a": 17.07, "b": 4.486, "c": 9.757}, "sites": [["I", "8f", 0, 0.1616, 0.1223]], "relaxed_in": "AM05", "starting_structure": "a measured one from the Crystallography Open Database"}, "notes_on_the_results": {"notes": ["Sound, from the elastic constants by VASP's AM05: there are no speeds to give.", "Elastic constants in GPa (atoms relaxed under strains of about 1%, x along a and y in the plane of a and b): C₁₁ = 0.0, C₁₂ = 0.0, C₁₃ = 0.0, C₂₂ = 8.5, C₂₃ = 8.3, C₃₃ = 18.8, C₄₄ = 11.2, C₅₅ = 0.0, C₆₆ = 0.0.", "No moduli are given, since the strain ε₆ costs too little to tell whether the crystal is mechanically stable."], "on_the_method": {"caveats": ["Its layers, chains or molecules are all but unbound in this functional, so its volume probably depends on where the relaxation stopped."]}}, "run_times": {"this_calculation": ["The learned potential PET-OMat, finite-difference Hessian to precondition DFT's relaxation, 7 runs (4 atoms): 8 to 10 s each on 4 vCPUs (AMD EPYC), summing to 67 s.", "VASP, AM05 relaxation in a fixed cell for the elastic constants, 7 runs (4 atoms, 60 k-points, cell with vacuum): from 1.7 min (1 step) to 10 min (3 steps) on 16 vCPUs, summing to 43 min.", "Together these used 11 vCPU-hours."]}}